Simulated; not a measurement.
{"formula": "LiMnO(PO4)", "space_group": "P-1", "property": "refractive index and optical absorption", "method": {"name": "r²SCAN+U by independent particles, moved to HSE06's gap, without excitons, local fields, phonons or spin–orbit coupling", "program": "dft", "known_error": "We have no test on magnets, and in our tests on 54 other crystals with direct gaps over 1.2 eV, it missed the refractive index measured below the gap by 3% on average."}, "notes": ["In a magnet one shift for all transitions is crude, and those within an ion's own shell, which colour many such crystals, are missing.", "The onsets share the error of HSE06's gap. In our tests on 44 magnetic insulators of 3d metals, HSE06 missed the measured gap, mostly an edge of absorption, by 0.7 eV on average, and was usually too wide.", "The remaining notes are on the crystal's structure and ground state.", "In our tests on oxides, the gap in r²SCAN with a U missed measured ones by 0.5 eV on average, and was about as often too wide as too narrow.", "r²SCAN+U can choose the wrong magnetic order, or give one to a crystal that really has none."], "values": {"refractive_index_at_long_wavelengths": 2.09, "electronic_permittivity": 4.35, "refractive_index_at_589_nm": 2.19, "refractive_index_at_589_nm_by_polarisation": {"nearly perpendicular to the bc plane": 2.07, "at 14° from b": 2.11, "at 5° from c": 2.38}, "birefringence_at_long_wavelengths": 0.265, "birefringence_at_589_nm": 0.318, "abbe_number": 12, "onset_of_direct_absorption_at_1_per_μm_eV": 3.01, "onset_above_band_gap_eV": 0.26, "onset_of_direct_absorption_at_10_per_μm_eV": 3.96, "direct_absorption_at_589_nm_per_μm": 0, "efficiency_of_an_ideal_solar_cell_0.5_μm_thick_by_direct_absorption_percent": 4.5}, "structure": {"cell": {"a": 5.089, "b": 5.196, "c": 6.82, "alpha": 106.54, "beta": 106.98, "gamma": 99.7}, "sites": [["Li", "2i", 0.2751, 0.6523, 0.2514], ["Mn", "1a", 0, 0, 0], ["Mn", "1b", 0, 0, 0.5], ["P", "2i", 0.3217, 0.649, 0.757], ["O", "2i", 0.1016, 0.9466, 0.2601], ["O", "2i", 0.1054, 0.666, 0.8764], ["O", "2i", 0.2583, 0.7874, 0.5831], ["O", "2i", 0.3094, 0.3412, 0.648], ["O", "2i", 0.3739, 0.2281, 0.0744]], "relaxed_in": "r²SCAN+U (U = 1.7 eV on Mn)", "starting_structure": "a calculated one from the Materials Project"}, "ground_state": {"method": "r²SCAN+U", "program": "dft", "energy_above_hull_meV_per_atom": 18, "magnetic_order": "antiferromagnetic"}, "notes_on_the_results": {"notes": ["Every transition is moved up by 1.23 eV, which makes the least direct gap 2.82 eV, as in HSE06. The band gap in HSE06 is 2.75 eV, and without phonons nothing is absorbed between the two.", "The transition across r²SCAN+U's least direct gap is forbidden or nearly so: its Kane energy 2|p|²/m is under 0.01 eV. The first transition at that point whose mean Kane energy is 1 eV or more lies 2.04 eV higher.", "Some polarisation reaches 1 per μm at 2.93 eV, and at 3.51 eV all of them do, a spread of 0.58 eV. The first polarisation lies at 41° from c and the last at 18° from c, 57° apart.", "Up to 10 eV, the mean ε₂, smoothed, has peaks of 8.0 at 4.5 eV and 5.3 at 5.2 eV.", "Sunlight (AM1.5G) offers 3.5 mA/cm² above the band gap of 2.75 eV, of which a film 500 nm thick on a mirror, with no reflection at its front, absorbs 2.0 by direct transitions. With only the radiative loss of a perfect absorber with that gap, a film's efficiency would be 4.5%."]}, "run_times": {"this_property": ["HSE06 single point with band energies (32 atoms, 24 k-points, bands at 5 k-points, spin-polarised): 70 s on 16 vCPUs (AMD EPYC).", "r²SCAN+U single point with independent-particle optics, 2 runs (32 atoms, 140 k-points, spin-polarised): 99 s (1 k-point for the optics, 62 empty bands) and 37 min (98 empty bands) on 16 vCPUs (AMD EPYC).", "Together these used 11 vCPU-hours."]}}